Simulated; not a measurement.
{"formula": "BaCu2O2", "space_group": "I4_1/amd", "property": "point defect", "of": {"defect": "Cu vacancy"}, "method": {"name": "HSE06 supercell at one k-point, with the atoms held where r²SCAN left them after a search in PBEsol, and corrected for its size", "program": "VASP 6.6.1, with our DFT code for the band gap and the permittivities, and pydefect 0.10.1 for the correction", "known_error": "This sort of defect wasn't checked systematically, but donors' levels deeper than 0.1 eV were 0.3 eV from measured ones on average, and anion vacancies' 0.5 eV; it binds localised holes less deeply than our study in r²SCAN, by up to 2 eV in the widest gaps."}, "notes": ["Charges from +1 to −1 were calculated, in a supercell of 50 atoms whose images lie 10.0 Å apart. There, at one mean-value k-point, away from Γ, VASP relaxed eight defect structures with PBEsol, and then, with r²SCAN, the best at each charge that the defect held. A relaxation stops, often at its first step in the second functional, once it is predicted to gain under 4 meV more in the first or 8 meV in the second, and that gain is counted. One that runs out of steps may have up to 50 meV left. The size correction (after Kumagai and Oba) uses a static permittivity of 11.0 to 16.5 by axis.", "The remaining notes are on the crystal's structure and ground state.", "r²SCAN puts Cu's and Ag's filled d levels too high, so such a compound's gap is typically 0.8 to 1.5 eV too narrow, and can close."], "caution": "Some of these results are doubtful; see the notes after them.", "structure": {"origin_choice": 2, "cell": {"a": 5.729, "c": 10.033}, "sites": [["Ba", "4a", 0, 0.75, 0.125], ["Cu", "8d", 0, 0, 0.5], ["O", "8e", 0, 0.25, 0.1372]], "relaxed_in": "r²SCAN", "starting_structure": "a measured one from the Crystallography Open Database"}, "values": {"host_band_gap_eV": 2.58, "stable_charges": [0, -1], "further_charges_may_be_stable": true, "transition_levels": [{"charges": "0/-1", "above_valence_band_eV": 0.48, "below_conduction_band_eV": 2.1}]}, "ground_state": {"method": "r²SCAN", "program": "our DFT code", "energy_above_hull_meV_per_atom": 0, "magnetic_order": "none"}, "notes_on_the_results": {"notes": ["VASP then ran HSE06 on two of the defect's structures and on the perfect cell, with the atoms held. Those are the states that were stable in r²SCAN or might become so, and the hybrid hasn't tested any other charge. The valence-band top is the perfect cell's highest level, moved by r²SCAN's step from its k-point to the true top, and the gap of 2.6 eV is HSE06's by our DFT code.", "As the Fermi level rises through the gap, the defect's charge goes from 0 to −1. (0/−1) lies 0.48 eV above the valence-band top and 2.10 eV below the conduction-band bottom. No positive state was found to be stable in the gap (but no starting structure put a second hole into the first one's distortion).", "Counting from the valence-band top, the study from r²SCAN's energies, in the same gap, has (0/−1) at 0.52 eV. That study's energy at a charge of 0 isn't plain r²SCAN's, whose self-interaction tends to spread a carrier. The trapped hole's energy is taken from its orbital, as calculated in the same structure without that carrier.", "At a charge of −1, its 2 nearest O (at first 1.83 Å away) move about 0.3 Å outwards. At a charge of 0, with one unpaired electron and 64% of the atoms' spin on two Cu, its 2 nearest O (at first 1.83 Å away) move about 0.45 Å outwards.", "With self-interaction taken out, the study in r²SCAN traps a hole 0.52 eV from the valence-band top, at a charge of 0. Methods can differ by half an eV or more on such a carrier, even on one structure.", "HSE06 often makes so wide a gap too narrow, by a few tenths of an eV or, in the widest, by over 2 eV, so levels may lie further from one edge or both than is given, and one just inside the true gap may be missed."]}, "run_times": {"this_property": ["Our DFT code, r²SCAN single point (10 atoms, 75 k-points): 9 s on 4 vCPUs (Intel Xeon Platinum 8259CL).", "Our DFT code, HSE06 single point (10 atoms, 75 k-points): 19 s on 16 vCPUs (AMD EPYC).", "Our DFT code, r²SCAN single point with band energies (10 atoms, 5×5×5 k-mesh, bands at 4 k-points): 8 s on 4 vCPUs (AMD EPYC).", "Our DFT code, r²SCAN DFPT Γ-point phonons, permittivity and Born charges with their ground state (10 atoms, 5×5×5 k-mesh, 5×5×5 k-mesh for the density and further k-points of its own for the field's response): 31 s on 16 vCPUs (AMD EPYC).", "pydefect, finite-size charge corrections, 11 runs: 2 to 4 s each on 4 vCPUs (AMD EPYC), summing to 27 s.", "Its runs, timed or not, include those on the perfect crystal, and the semilocal search for the defect's structures."]}}